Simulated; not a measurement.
{"formula": "La2RhAu3Sn4", "space_group": "P-4m2", "property": "Mössbauer parameters", "of": {"nucleus": "197Au"}, "method": {"name": "r²SCAN", "program": "dft", "known_error": "Those of linear gold(I) were 11 to 38% too small, and those of square-planar gold(III) up to 1.9 mm/s off, most of all where the measured one is near zero."}, "notes": ["Spin–orbit coupling is left out, which can move the gradients at and beside Au and Sn. In our tests it moved some heavy elements' by next to nothing, and Bi's in Bi₂Se₃ by over half.", "The line was fitted to shifts from −1.47 to +2.45 mm/s, so one outside that range may be further off."], "caution": "Some of these results are doubtful; see the notes after them.", "values": {"sites": {"Au1": {"isomer_shift_mm_per_s": null, "quadrupole_splitting_mm_per_s": -0.58, "Vzz_1e21_V_per_m2": -5.45, "asymmetry": 0, "Vzz_axis": "along c"}, "Au2": {"isomer_shift_mm_per_s": null, "quadrupole_splitting_mm_per_s": -0.45, "Vzz_1e21_V_per_m2": -4.17, "asymmetry": 0.22, "Vzz_axis": "along c (towards a neighbouring Sn)"}}}, "structure": {"cell": {"a": 4.621, "c": 11.183}, "sites": [["La", "2g", 0, 0.5, 0.2318], ["Rh", "1a", 0, 0, 0], ["Au", "1b", 0.5, 0.5, 0], ["Au", "2g", 0, 0.5, 0.6409], ["Sn", "1c", 0.5, 0.5, 0.5], ["Sn", "1d", 0, 0, 0.5], ["Sn", "2g", 0, 0.5, 0.8783]], "relaxed_in": "r²SCAN", "starting_structure": "a calculated one from the Alexandria database"}, "ground_state": {"method": "r²SCAN", "program": "dft", "energy_above_hull_meV_per_atom": 53, "magnetic_order": "none"}, "notes_on_the_results": {"notes": ["The parameters are for atoms at rest. Velocities are for the γ ray of 77.3 keV. The splitting has the sign of eQVzz, for the ground level's tabulated quadrupole moment Q of +547 mb (Stone, IAEA, INDC(NDS)-0833, 2021). A site's number counts its element's sites in the structure's order.", "At Au1 the isomer shift comes out as +2.56 mm/s.", "At Au1, a coarser mesh of k-points changes the quadrupole splitting by 0.04 mm/s.", "At Au2 the isomer shift comes out as +3.33 mm/s.", "By Löwdin's projections in the DFT code, Au1's d orbitals hold 9.60 electrons, and dxy + dx²−y² − (dxz + dyz)/2 − dz² is +0.01, with z along the axis of Vzz; Au2's d orbitals hold 9.61 electrons, and dxy + dx²−y² − (dxz + dyz)/2 − dz² is +0.01, with z along the axis of Vzz. These counts move charge from anions to cations, so they compare only between sites with like neighbours, and to about 0.03 electron. A positive imbalance makes Vzz more positive, but uneven p orbitals, which aren't counted, often outweigh it.", "The isomer shift is against a source in Pt, from the density at the nucleus by a straight line that is fitted to the measured shifts of 12 sites. It misses those by nearly a fifth of their range, so the shift isn't given as a value."]}, "run_times": {"this_property": ["r²SCAN single point with electric field gradients (10 atoms, 1,620 k-points): 2.3 min on 4 vCPUs (Intel Xeon).", "r²SCAN single point with electric field gradients on a coarser k-mesh as a check (10 atoms, 768 k-points): 72 s on 4 vCPUs (Intel Xeon).", "r²SCAN single point (10 atoms, 384 k-points): 34 s on 4 vCPUs (AMD EPYC).", "Together these used 16 vCPU-minutes."]}}